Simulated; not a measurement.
{"fragment": "SiFN(CH3)2", "formula": "SiC2H6NF", "face": "tetragonal WSi₂(112)", "about": "Part of a network of reactions for the thermal atomic layer deposition of WSi2 on itself. The slab was cut from the crystal at rev-vdW-DF2's lattice (a = 3.226, c = 7.858 Å), and is 8.4 Å thick, with its lowest 57% of atoms held and Si outermost. In rev-vdW-DF2 it had the lowest surface energy of 19 endings of 9 low-index faces that aren't polar, each in its smallest cell, at chemical potentials midway between those of the film's equilibria with its two neighbouring solids. In rev-vdW-DF2's tests of this slab with Cl, CO and an adatom, a finer k-mesh than the energies' moved an energy of adsorption by up to 0.005 eV (0.3%), a wider cell (where the site was the same) by 0.04 eV (2.4%), and more held layers by 0.09 eV (5.5%), where the percentages are of those energies' mean size. Its outer atoms shift off their symmetric places, in patterns that lie within 0.02 eV a cell of one another. The film is taken to be this form of the crystal, though it may grow in another, or be amorphous.", "method": "Plane-wave PAW DFT. rev-vdW-DF2 made the structures and vibrations, from starts that learned potentials proposed, and r²SCAN+rVV10, optB88-vdW and RPBE are single points on those structures. optB88-vdW is close kin to rev-vdW-DF2, so their agreement shows little, and RPBE has no dispersion, so it binds large fragments too weakly. A star marks what is adsorbed. Each fragment is alone in its cell on a clean face, where a film that grows is crowded and rough. Energies are electronic, with no zero-point energy unless they say so. The slab is W24Si60, with its lowest 48 atoms held, in a cell of 1.24 nm² by 27.5 Å, with a dipole correction. Its k-mesh is 2×2 shifted for structures and 3×3 for energies, which are extrapolated from a Gaussian smearing of 0.2 eV. Each energy had a search for lower electronic states. rev-vdW-DF2's also tested for a magnet, and the other methods have spin only where it found one. Free molecules and solids were relaxed in rev-vdW-DF2 too, in cells and meshes of their own, and each method has one cutoff for them and the slab. Atoms count as bonded within 1.22 times the sum of their covalent radii plus 0.1 Å, and hollows of different stacking aren't told apart. Wavenumbers are with the slab held still, so by the reduced mass the stretch of a bond to one of its atoms is too low, by up to about half where that atom is much the lighter.", "search": "The learned potential PET-MAD relaxed 112 starts, which were made by docking it at random sites. It then tried 96 changes to the lowest. Another learned potential relaxed 144 more starts. DFT relaxed 6 of the proposed structures.", "known_errors": ["Against 9 binding energies of H, O and small molecules on Ru, Rh and Ir, derived from measurements, the mean absolute error was 0.33 eV (29% of the mean size) in rev-vdW-DF2, 0.49 (43%) in r²SCAN+rVV10, 0.33 (29%) in optB88-vdW and 0.29 (25%) in RPBE. In rev-vdW-DF2, all of them were too strong. RPBE's error is mostly that of NH₃ and two alkanes, which it binds too weakly or not at all. In rev-vdW-DF2, 7 differences between them of over 0.2 eV (0.61 on average) were 25% off, and 100% had the right sign. So rev-vdW-DF2 missed our pass mark (0.2 eV and 25%, with differences under 50% off and 85% right in sign). Trends between faces are barely tested. No measured case had a halogen, a precursor or a large ligand, or was on Mo or a compound.", "A random 75 early fragments were searched again, about three times as hard and from another seed. In rev-vdW-DF2 that found a state over 0.1 eV lower (3% of a mean formation energy) in 6 of them, by at most 0.8 eV. The larger ones among them had had about 50 to 65 starts on PET-MAD, where later ones have 112."], "first_starts_that_became_something_else_on_PET-MAD": {"SiN(CH3)2* + F*": 3}, "formation_energy_eV": {"reaction": "2 CH4(g) + NH3(g) + SiH4(g) + HF(g) → SiFN(CH3)2* + 5 H2(g)", "rev-vdW-DF2": -0.76, "r²SCAN+rVV10": -0.7, "optB88-vdW": -0.78, "RPBE": 0.82, "range": "1.60 eV, 209% of their mean size (0.08 eV without RPBE)", "signs": "differ, but only by RPBE's"}, "in_rev-vdW-DF2": {"bonded": "N to 1 Si; Si to 2 Si and 1 W", "bonds_to_the_slab_Å": {"N5–Si(s)": [1.97], "Si10–Si(s)": [2.3, 2.66], "Si10–W(s)": [2.44]}, "own_bonds_Å": {"C1–N5": 1.49, "N5–C6": 1.49, "N5–Si10": 1.87, "Si10–F11": 1.62}, "bader_charge_e": -0.3, "bader_charges_e": {"C1": 0.28, "N5": -1.52, "C6": 0.28, "Si10": 1.33, "F11": -0.87}, "work_function_eV": {"clean": 4.63, "with_it": 3.92}, "d_band_centre_of_the_bonded_atoms_when_clean_eV": -0.31, "largest_move_of_a_slab_atom_Å": 0.68, "wavenumbers_cm-1": "86 104 116 164 173 209 220 247 251 274 348 388 488 546 812 878 1003 1077 1099 1147 1208 1384 1411 1421 1431 1441 1449 2932 2933 3005 3009 3012 3029", "poses_and_their_eV_above_it_on_the_structures_mesh": [["N to 1 Si; Si to 2 Si and 1 W", 0.0], ["N to 1 Si; Si to 4 Si and 1 W", 0.02], ["N to 1 Si; Si to 3 Si and 1 W", 0.05], ["N to 1 Si; Si to 2 Si and 1 W", 0.16], ["Si to 1 Si and 1 W", 0.27]], "structure_Å": "C1 0.00 0.00 2.73; H2 0.03 -0.55 3.68; H3 0.18 1.07 2.91; H4 -0.99 -0.13 2.27; N5 1.05 -0.53 1.82; C6 2.39 -0.45 2.47; H7 3.16 -0.80 1.78; H8 2.39 -1.07 3.38; H9 2.60 0.60 2.74; Si10 0.59 -2.16 1.04; F11 0.30 -3.08 2.34; Si(s) 0.99 0.26 0.02; W(s) -0.42 -1.78 -1.15; Si(s) 2.28 -2.75 -0.41"}, "run_times": ["a search for a fragment's poses with the learned potential PET-MAD (95 atoms): 607 s on 16 vCPUs (AMD EPYC).", "relaxations with a learned potential, and not DFT (95 atoms): 22 s on one shared H100.", "rev-vdW-DF2 relaxation of a slab, 7 runs (84 to 95 atoms): 26 to 538 s each on 16 vCPUs (AMD EPYC, Intel Xeon).", "rev-vdW-DF2 single point on a slab, with a search for lower electronic states, 4 runs (84 to 95 atoms): 15 to 884 s each on 16 vCPUs (AMD EPYC, Intel Xeon).", "r²SCAN+rVV10 single point on a slab, with a search for lower electronic states, 2 runs (84 to 95 atoms): 90 to 132 s each on 16 vCPUs (AMD EPYC).", "optB88-vdW single point on a slab, with a search for lower electronic states, 2 runs (84 to 95 atoms): 30 to 111 s each on 16 vCPUs (AMD EPYC, Intel Xeon).", "RPBE single point on a slab, with a search for lower electronic states, 2 runs (84 to 95 atoms): 32 to 39 s each on 16 vCPUs (AMD EPYC, Intel Xeon).", "rev-vdW-DF2 force constants of an adsorbate by finite differences in the DFT code, 2 runs (95 atoms): 797 to 855 s each on 16 vCPUs (Intel Xeon)."]}